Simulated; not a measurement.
{"formula": "CdSiAs2", "space_group": "I-42d", "property": "refractive index and optical absorption", "method": {"name": "r²SCAN by independent particles, moved to HSE06's gap, without excitons, local fields, phonons or spin–orbit coupling", "program": "dft", "known_error": "In our tests on 54 crystals with direct gaps over 1.2 eV, it missed the refractive index measured below the gap by 3% on average, while Abbe numbers were about a quarter too high, and absorption near the edge was often only half the measured."}, "notes": ["The onsets share the error of HSE06's gap. In our tests on 150 semiconductors to which it gave 1 to 4 eV, HSE06 missed the measured gap by 0.3 eV on average, and was up to about 1 eV too narrow in ionic ones."], "caution": "Some of these results are doubtful; see the notes after them.", "values": {"refractive_index_at_long_wavelengths": 3.27, "electronic_permittivity": 10.7, "refractive_index_at_589_nm": 3.92, "birefringence_at_long_wavelengths": 0.021, "birefringence_at_589_nm": 0.002, "abbe_number": null, "onset_of_direct_absorption_at_1_per_μm_eV": 1.69, "onset_above_band_gap_eV": 0.26, "onset_of_direct_absorption_at_10_per_μm_eV": 2.48, "direct_absorption_at_589_nm_per_μm": 3.7, "efficiency_of_an_ideal_solar_cell_0.5_μm_thick_by_direct_absorption_percent": 25.8}, "measured": ["Measured: electronic permittivity 11.6 (in the basal plane)."], "structure": {"cell": {"a": 5.918, "c": 10.934}, "sites": [["Cd", "4a", 0, 0, 0], ["Si", "4b", 0, 0, 0.5], ["As", "8d", 0.2905, 0.25, 0.125]], "relaxed_in": "r²SCAN", "starting_structure": "a calculated one from the Materials Project"}, "ground_state": {"method": "r²SCAN", "program": "dft", "energy_above_hull_meV_per_atom": 0, "magnetic_order": "none"}, "notes_on_the_results": {"notes": ["Every transition is moved up by 0.34 eV, which makes the least direct gap 1.43 eV, as in HSE06. That is also its band gap.", "The transition across r²SCAN's least direct gap, at Γ, is allowed: its Kane energy 2|p|²/m is 5.0 eV, as a mean over polarisations (0.00 across c and 15 along c).", "Some polarisation reaches 1 per μm at 1.48 eV, and at 1.76 eV all of them do, a spread of 0.28 eV. By axis, it is first reached at 1.76 eV across c and 1.48 eV along c.", "Up to 8 eV, the mean ε₂, smoothed, has peaks of 15 at 3.2 eV and 18 at 4.0 eV.", "Light of 589 nm lies above the direct gap, so the index there is the real part of a complex one, which we haven't tested and which can change fast with the wavelength. The mean index rises by 0.9008 from 656 to 486 nm, for an Abbe number of 3.2, which doesn't count, since the crystal absorbs at or near those wavelengths.", "Sunlight (AM1.5G) offers 31.5 mA/cm² above the band gap of 1.43 eV, of which a film 500 nm thick on a mirror, with no reflection at its front, absorbs 24.8. With only the radiative loss of a perfect absorber with that gap, a film's efficiency would be 25.8%.", "The remaining notes are on the crystal's structure and ground state.", "At its size, the gap in r²SCAN is typically 20 to 40% too narrow, by our tests, and can be under half the real one."]}, "run_times": {"this_property": ["HSE06 single point with band energies (8 atoms, 75 k-points, bands at 4 k-points): 95 s on 16 vCPUs (Intel Xeon).", "r²SCAN single point with independent-particle optics, 2 runs (8 atoms, 5×5×5 k-mesh): 30 s (1 k-point for the optics, 13 empty bands) and 2.3 min (36 empty bands) on 4 vCPUs (Intel Xeon).", "Together these used 37 vCPU-minutes."]}}